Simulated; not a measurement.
{"subject": "Diffusion of one Zn adatom on 4H-SiC(0001), with one H on each top Si atom", "series": ["Adatoms on 4H-SiC(0001), with one H on each top Si atom, in which the adatom changes"], "substrate": "The cell has C₄₈H₂₄Si₄₈ and one adatom, in 10.65 × 10.65 Å at 120°, and is 26.3 Å high. The slab was cut from the bulk crystal, with 4 bilayers and an H-capped back. The lowest bilayer and its H are held. Its lattice constants are r²SCAN+rVV10's. It ends on a hexagonally stacked bilayer, which is one of this polytype's two sorts of terrace. The clean slab was relaxed in each semilocal method, also from one random shake, which found nothing lower by over 0.02 eV.", "method": {"r²SCAN+rVV10": "Plane-wave PAW in the DFT code, with a cutoff of 510 eV (the middle of a smooth one), 2 × 2 k-points centred on Γ, Gaussian smearing of 0.01 eV extrapolated to zero, and a dipole correction. Spin is collinear, with a free moment. Each site and saddle is converged to 0.03 eV/Å on DFT's own forces, and each saddle's DFT curvature along its path is negative or nearly zero, unless a doubt says otherwise. Forces had an SCF tolerance of 1e-6 eV an atom, which is looser than the default. Each energy had the default, and the program's search for lower electronic states.", "rev-vdW-DF2": "Converged in the same way in the same cell, with a cutoff of 510 eV. Its points began at r²SCAN+rVV10's, and it had no search of its own for other sites or paths.", "PBEsol": "Converged in the same way in the same cell, with a cutoff of 510 eV. Its points began at r²SCAN+rVV10's, and it had no search of its own for other sites or paths.", "HSE06+D3(BJ)": "Single points on r²SCAN+rVV10's structures, at 510 eV, with the search for lower electronic states. D3 has its published weights, under which its coefficients can jump along a path, so the barriers are HSE06's without it. Only each route's highest saddle was repeated.", "search": "The learned potential PET-MAD-S v1.6.0, corrected to this case's 12 r²SCAN+rVV10 points, proposed the structures. From 6 unlike places it found 2 sites and traced 1 path between sites. Exchange with the surface's atoms isn't covered. Every energy here is DFT's, but which sites a saddle joins, and the stability of each point in other directions, rest on that corrected potential. Two uncorrected potentials also relaxed starts on and between the surface's caps, and gave no new low site. Routes that stop at a minimum beneath the surface weren't sought.", "left_out": "The energies have no zero-point or thermal part, and no spin–orbit coupling. The cell is neutral, and the surface has no defects but those named."}, "known_errors": ["Against 87 measured barriers on flat faces, mostly of metals, r²SCAN+rVV10's median error is 26% (0.08 eV), more often too high than too low, which misses our mark of 20%. Between cases that share an adatom or a substrate and differ by over 0.1 eV, it has the right order in 169 of 186 pairs, with a mean error of 47% of the mean difference. The measurements have errors too, and those of different laboratories sometimes differ severalfold. Only 9 of them aren't on metals (Ge(001), Si(001), TiO2(110), graphene), and there the median error is 31% (0.09 eV), or 26% in PBEsol.", "Against 26 measured adsorption energies of metal atoms, nearly all on metals, r²SCAN+rVV10's median error is 26% (0.53 eV; always guessing the measured median gives 15%), and it binds too strongly in 21. That misses our mark of 10%.", "A harder search from other starts, begun on another potential, was made for 19 random cases of this sort (4 slower ones, on the less symmetric faces above all, had not ended, and may do worse). It changed 1 of 18 barriers by over 0.03 eV (+0.12 eV), and 3 more had a value in only one of the searches. Rearranged structures are only met by chance, and it met one over 0.1 eV below the usual search's lowest in 4 of those cases. In one its lowest site was 0.1 eV (3%) lower.", "Thicker or wider slabs of this sort weren't tried with an adatom."], "meanings": "An adsorption energy is from the clean slab and the free atom, and is negative where the atom binds. A barrier for hopping is the highest saddle on the lowest route that was found from the adatom's lowest site to a copy of it, less that site's energy. A structure counts as rearranged, and not as a site, if an atom of the slab has left its place, or if the adatom lies over 2 Å below where it would touch the slab from above (by covalent radii). Hydrogen isn't counted in that height, and at a site the hydrogens may have turned, and one may have left its atom, by up to 4.2 Å.", "doubts": ["Some of these results are doubtful; see the notes after them."], "energies_eV": {"barrier for hopping, in the easiest direction": {"r²SCAN+rVV10": 0.003, "rev-vdW-DF2": 0.001, "PBEsol": 0.004, "HSE06": 0.003}, "adsorption energy at the search's lowest site": {"r²SCAN+rVV10": -0.095, "rev-vdW-DF2": -0.098, "PBEsol": -0.05, "HSE06+D3(BJ)": -0.236}, "adsorption energy in a structure with a surface bond to H opened": {"r²SCAN+rVV10": -0.281, "rev-vdW-DF2": 0.072, "PBEsol": -0.206}}, "agreement_between_methods": ["The barrier for hopping spans 0.003 eV among these 4 methods.", "The adsorption energy spans 0.186 eV among these 4 methods, or 155% of their mean size.", "The adsorption energy in a structure with a surface bond to H opened spans 0.353 eV among these 3 methods, or 189% of their mean size.", "They disagree on the sign of the adsorption energy in a structure with a surface bond to H opened."], "rates_per_second": {"about": "At 25, 100, 250 and 400 °C, for crossing one copy of that saddle from the site that its barrier counts from, by transition-state theory with no tunnelling or recrossing. The prefactors haven't been checked against measurements, and an error of 0.1 eV in a barrier changes a rate 49-fold at 25 °C and 5.6-fold at 400 °C.", "hopping, in the easiest direction": {"prefactor": "6.2e12, 7.8e12, 1.1e13, 1.4e13 (assumed to be kT/h, so these rates may be tenfold off or more)", "note": "The barrier is under 3 kT from 25 °C in r²SCAN+rVV10, rev-vdW-DF2, PBEsol and HSE06. The motion is then no longer by separate hops, and the rate is only a scale.", "r²SCAN+rVV10": "5.5e12, 7.1e12, 1.0e13, 1.3e13", "rev-vdW-DF2": "6.0e12, 7.5e12, 1.1e13, 1.4e13", "PBEsol": "5.3e12, 6.9e12, 1.0e13, 1.3e13", "HSE06": "5.5e12, 7.1e12, 1.0e13, 1.3e13", "fastest_over_slowest": "1.1, 1.1, 1.1, 1.1"}}, "routes_in_r²SCAN+rVV10": {"barrier for hopping, in the easiest direction": "Routes of this height span the whole plane. On the corrected potential one of them has 2 moves, of 1.8 and 1.8 Å, and advances by (0.0, -3.1) Å."}, "sites_and_saddles_in_r²SCAN+rVV10": {"lowest site": {"nearest_neighbours_A": "1 H at 3.17, 2 H at 3.18", "height_over_the_clean_slab's_outermost_atom_A": 2.63, "most_displaced_atom_of_the_slab": "H, by 0.00 Å", "adatom's_Bader_charge_e": 0.02, "adatom's_Hirshfeld_moment_muB": 0.0, "highest_filled_and_lowest_empty_level_at_the_sampled_k_points_from_the_vacuum_eV": {"r²SCAN+rVV10": [-6.1, -3.37], "HSE06+D3(BJ)": [-6.18, -3.14]}, "atoms_around_the_adatom_A": "Zn 0.00 0.00 0.00; H 0.88 1.53 -2.63; H -1.78 -0.01 -2.63; H 0.88 -1.55 -2.63; H -1.78 3.06 -2.63; H 3.54 -0.01 -2.63; H -1.78 -3.08 -2.63"}, "saddle of the hop": {"energy_over_the_lowest_site_eV": 0.003, "nearest_neighbours_A": "2 H at 3.08, 1 H at 3.47, 1 H at 4.03", "height_over_the_clean_slab's_outermost_atom_A": 2.63, "most_displaced_atom_of_the_slab": "H, by 0.01 Å", "adatom's_Bader_charge_e": 0.02, "adatom's_Hirshfeld_moment_muB": 0.0, "highest_filled_and_lowest_empty_level_at_the_sampled_k_points_from_the_vacuum_eV": {"r²SCAN+rVV10": [-6.09, -3.37], "HSE06+D3(BJ)": [-6.18, -3.14]}, "adatom's_rough_share_of_the_motion_along_the_path": 1.0, "atoms_around_the_adatom_A": "Zn 0.00 0.00 0.00; H -0.39 1.53 -2.64; H -0.39 -1.54 -2.64; H 2.26 0.00 -2.63; H -3.05 0.00 -2.64; Si -0.39 1.53 -4.13; Si -0.39 -1.54 -4.13"}, "structure with a surface bond to H opened": {"found": "Apart from the search, by a relaxation that began with the atom inside such a bond. Here one Si–H bond has gone from 1.49 to 3.89 Å, with that H 1.53 Å from the adatom. Any other method relaxed this structure.", "nearest_neighbours_A": "1 H at 1.53, 1 Si at 2.36", "height_over_the_clean_slab's_outermost_atom_A": 0.92, "most_displaced_atom_of_the_slab": "H, by 2.45 Å, with its neighbours 1 Zn at 1.53 Å", "adatom's_Hirshfeld_moment_muB": 0.0, "atoms_around_the_adatom_A": "Zn 0.00 0.00 0.00; H 0.01 0.00 1.53; Si -0.01 0.00 -2.36; H 2.63 -1.52 -0.93; H 2.63 1.53 -0.93; H -0.01 -3.04 -0.93; H -0.01 3.06 -0.93; H -2.65 -1.52 -0.93; H -2.65 1.53 -0.93; C 1.77 0.00 -3.04; C -0.90 -1.53 -3.04; C -0.90 1.54 -3.04; Si 2.65 -1.53 -2.42; Si 2.65 1.54 -2.42; Si -0.01 -3.06 -2.42; Si -0.01 3.07 -2.42; Si -2.67 -1.53 -2.42; Si -2.67 1.54 -2.42"}}, "clean_surface": {"band_edges_on_a_Γ_centred_3x3_mesh_from_the_vacuum_eV": {"r²SCAN+rVV10": [-6.13, -3.29], "HSE06+D3(BJ)": [-6.49, -3.07]}, "the_same_at_the_k_points_of_the_adatom's_runs,_which_can_miss_the_edges": {"r²SCAN+rVV10": [-6.13, -3.29], "HSE06+D3(BJ)": [-6.49, -3.07]}}, "free_atom": {"moment_muB": {"r²SCAN+rVV10": 0.0, "rev-vdW-DF2": 0.0, "PBEsol": 0.0, "HSE06+D3(BJ)": 0.0}}, "notes_on_the_results": {"doubts": ["The search's lowest site opens no bond of the surface's caps. A separate start, with the atom inside one of the surface's bonds to H, ended with one Si–H bond open, 0.19 eV lower in r²SCAN+rVV10. So any barriers are those of a metastable adatom (though in rev-vdW-DF2 the search's site stays the lower), and the barrier to that reaction wasn't calculated.", "A barrier this small isn't resolved, and says only that the surface is flat to within about 0.01 eV."]}, "run_times": ["r²SCAN+rVV10 relaxation of a clean slab (120 atoms): 69 s on 16 vCPUs (AMD EPYC).", "search for sites and paths on the learned potential PET-MAD-S v1.6.0 (121 atoms): 82 s on 16 vCPUs (AMD EPYC).", "r²SCAN+rVV10 single points that steer the search in the DFT code, 4 runs (121 atoms): 10 to 16 s each on one H100.", "search for sites and paths on the learned potential PET-MAD-S v1.6.0, corrected to the DFT points so far, 3 runs (121 atoms): 85 to 192 s each on 16 vCPUs (AMD EPYC).", "r²SCAN+rVV10 points that settle a minimum, and its search for lower states, in the DFT code, 3 runs (121 atoms): 29 to 41 s each on one H100.", "r²SCAN+rVV10 points that settle a saddle, and its search for lower states, in the DFT code (121 atoms): 35 s on one H100.", "search for sites between the caps, on the learned potential PET-MAD-S v1.6.0 (121 atoms): 61 s on 16 vCPUs (AMD EPYC).", "search for sites between the caps, on the learned potential PET-OMat-S v1.0.0 (121 atoms): 68 s on 16 vCPUs (AMD EPYC).", "r²SCAN+rVV10 single point of a clean slab, with the search for lower states, in the DFT code (120 atoms): 82 s on 16 vCPUs (AMD EPYC).", "r²SCAN+rVV10 states of a free atom in the DFT code (1 atoms): 29 s on 8 vCPUs (AMD EPYC).", "r²SCAN+rVV10 single point of a clean slab, for its band edges, in the DFT code (120 atoms): 12 s on one H200.", "rev-vdW-DF2 relaxation of a clean slab, 2 runs (120 atoms): 32 to 186 s each on 16 vCPUs (Intel Xeon, Intel Xeon 6975P-C).", "rev-vdW-DF2 points that settle a minimum, and its search for lower states, in the DFT code, 3 runs (121 atoms): 23 to 44 s each on one H100.", "PBEsol relaxation of a clean slab, 2 runs (120 atoms): 14 to 62 s each on 16 vCPUs (AMD EPYC, Intel Xeon 6975P-C).", "PBEsol points that settle a minimum, and its search for lower states, in the DFT code, 3 runs (121 atoms): 21 to 38 s each on one H100.", "r²SCAN+rVV10 single points for the adatom's vibrations in the DFT code, 2 runs (121 atoms): 15 to 21 s each on one H100.", "rev-vdW-DF2 single point of a clean slab, with the search for lower states, in the DFT code (120 atoms): 129 s on 16 vCPUs (Intel Xeon).", "rev-vdW-DF2 states of a free atom in the DFT code (1 atoms): 20 s on 8 vCPUs (AMD EPYC).", "rev-vdW-DF2 points that settle a saddle, and its search for lower states, in the DFT code (121 atoms): 68 s on one H100.", "PBEsol single point of a clean slab, with the search for lower states, in the DFT code (120 atoms): 102 s on 16 vCPUs (Intel Xeon).", "PBEsol states of a free atom in the DFT code (1 atoms): 13 s on 8 vCPUs (AMD EPYC).", "PBEsol points that settle a saddle, and its search for lower states, in the DFT code (121 atoms): 42 s on one H100.", "HSE06+D3(BJ) single point of a clean slab, with the search for lower states, in the DFT code (120 atoms): 382 s on 32 vCPUs (AMD EPYC).", "HSE06+D3(BJ) states of a free atom in the DFT code (1 atoms): 50 s on 8 vCPUs (AMD EPYC).", "HSE06+D3(BJ) single point of a clean slab, for its band edges, in the DFT code (120 atoms): 96 s on 32 vCPUs (AMD EPYC 9755).", "HSE06+D3(BJ) single points, with the search for lower states, in the DFT code (121 atoms): 39 s on one H100."]}